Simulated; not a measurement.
{"formula": "Sr2FeF7", "space_group": "P2_1/c", "property": "effective masses", "method": {"name": "r²SCAN+U without spin–orbit coupling or phonons, as the bare bands' conductivity masses, averaged over each edge's carriers at 300 K", "program": "The DFT code and BoltzTraP2 26.3.1"}, "notes": ["A carrier's mass is the harmonic mean over directions.", "The distance to the next band is the least at one k-point, among the states within 0.1 eV of the edge.", "The moments are held in their order, which a real crystal may have lost at 300 K. Another order, even of nearly the same energy, can halve or double a heavy mass.", "Values are capped at 50 mₑ. A heavier mass is only rough, and the interpolation's noise can make it far too light.", "These masses can depend strongly on the U, and with the same U two codes differed by a quarter in one of our tests. Real carriers in such a crystal may hop as small polarons, which are left out.", "Coordinates of k are in the reciprocal axes of the conventional cell.", "The remaining notes are on the crystal's structure and ground state.", "In our tests on five chlorides and bromides, the gap in r²SCAN with a U was up to 1.5 eV too narrow. We have tested no fluoride, whose gap may be several eV too narrow.", "r²SCAN+U can choose the wrong magnetic order, or give one to a crystal that really has none."], "caution": "Some of these results are doubtful; see the notes after them.", "values": {"electron_mass_mₑ": "over 50", "electron_masses_by_direction_mₑ": {"at 15° from a": "over 50", "at 15° from the normal to the ab plane": "over 50", "along b": "over 50"}, "electron_density_of_states_mass_mₑ": 50, "effective_density_of_conduction_states_at_300_K_per_cm3": 8.8e+21, "conduction_bottom_at": "zone-boundary point k = (0.5, 0, 0)", "distance_to_the_next_conduction_band_of_its_spin_eV": 0.0, "hole_mass_mₑ": "over 50", "hole_masses_by_direction_mₑ": {"at 6° from the normal to the ab plane": 32, "along b": "over 50", "at 6° from a": "over 50"}, "hole_density_of_states_mass_mₑ": 26, "effective_density_of_valence_states_at_300_K_per_cm3": 3.4e+21, "valence_top_at": "near k = (0.39, 0, −0.15)", "distance_to_the_next_valence_band_of_its_spin_eV": 0.0}, "structure": {"cell": {"a": 5.387, "b": 12.084, "c": 8.142, "beta": 90.28}, "sites": [["Sr", "4e", 0.2369, 0.22, 0.4505], ["Sr", "4e", 0.2374, 0.5609, 0.3217], ["Fe", "4e", 0.2803, 0.6248, 0.7825], ["F", "4e", 0.0189, 0.7456, 0.3001], ["F", "4e", 0.0196, 0.6053, 0.594], ["F", "4e", 0.1945, 0.6316, 0.0155], ["F", "4e", 0.2113, 0.0358, 0.283], ["F", "4e", 0.3926, 0.074, 0.6275], ["F", "4e", 0.4833, 0.7337, 0.2927], ["F", "4e", 0.4872, 0.606, 0.5769]], "relaxed_in": "r²SCAN+U (U = 2.5 eV on Fe)", "starting_structure": "a guess, made by putting other elements into another crystal's structure, and relaxing or resizing it with learned potentials"}, "ground_state": {"method": "r²SCAN+U", "program": "dft", "energy_above_hull_meV_per_atom": 10, "magnetic_order": "antiferromagnetic", "kind_of_order_is_decided_in_this_method": false}, "notes_on_the_results": {"notes": ["Electrons, whose edge lies at the zone-boundary point k = (0.5, 0, 0): 3100 mₑ at 15° from a, 4100 at 15° from the normal to the ab plane and over 100000 along b, with a harmonic mean of 5200. Their density-of-states mass, with all bands and valleys, is 49.7 mₑ. Two bands of one spin meet at the edge, to within 5 meV.", "The valence band comes within 0.02 eV of its top at the zone-boundary point k = (0.5, 0, 0) too.", "Holes, whose edge lies at a point near k = (0.39, 0, −0.15): 31.7 mₑ at 6° from the normal to the ab plane, 160 along b and 200 at 6° from a, with a harmonic mean of 70. Their band comes within 0.02 eV of that edge at the zone-boundary point k = (0.5, 0, 0), where the gap counts as direct. Their density-of-states mass, with all bands and valleys, is 26.1 mₑ. At the edge's own wavevector, the next band of its spin lies 0.07 eV lower. Among the states within 0.1 eV of the edge, that vertical distance falls to zero.", "A check of the slopes at some points suggests that the interpolation makes the holes about 10% too heavy.", "The remaining notes are on the crystal's structure and ground state.", "The magnetic order is undecided, since the lowest states are too close to rank with confidence."], "on_the_method": {"known_error": "We have no test on magnets or on bands as narrow as its electrons' and holes', whose masses depend strongly on the functional and the U, and whose real carriers often hop as small polarons."}}, "run_times": {"this_property": ["r²SCAN+U single point with band energies, 7 runs (40 atoms, 84 k-points, spin-polarised): from 71 s (bands at 1 k-point) to 4.8 min (bands at 160 k-points) on 16 vCPUs (AMD EPYC), summing to 23 min.", "BoltzTraP2, band interpolation and Boltzmann transport (40 atoms, 46 bands, 76 irreducible k-points): 7 s on 4 vCPUs (Intel Xeon).", "Together these used 6.1 vCPU-hours."]}}